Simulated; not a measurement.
{"formula": "SrLa5Au6", "space_group": "Cmmm", "property": "electric field gradients and quadrupole couplings", "method": {"name": "r²SCAN", "program": "dft", "known_error": "These runs use's own PAW data, which differ from the ground state's."}, "notes": ["The gradients are for atoms at rest. Vzz is the tensor's principal value of largest size. A coupling is the size of eQVzz/h, for the isotope's tabulated quadrupole moment Q (Stone, IAEA, INDC(NDS)-0833, 2021). A site's number counts its element's sites in the structure's order.", "Spin–orbit coupling is left out, which can move the gradients at and beside Au. In our tests it moved some heavy elements' by next to nothing, and Bi's in Bi₂Se₃ by over half."], "caution": "Some of these results are doubtful; see the notes after them.", "structure": {"cell": {"a": 5.336, "b": 16.064, "c": 7.547}, "sites": [["Sr", "2a", 0, 0, 0], ["La", "2d", 0, 0, 0.5], ["La", "4i", 0, 0.3376, 0], ["La", "4j", 0, 0.3341, 0.5], ["Au", "4l", 0, 0.5, 0.2641], ["Au", "8n", 0, 0.173, 0.251]], "relaxed_in": "r²SCAN", "starting_structure": "a calculated one from the Alexandria database"}, "values": {"sites": {"Sr": {"Vzz_1e21_V_per_m2": -0.69, "asymmetry": 0.37, "isotope": "87Sr", "quadrupole_coupling_size_MHz": 5.1, "highest_NQR_line_MHz": 0.84}, "La1": {"Vzz_1e21_V_per_m2": 1.97, "asymmetry": 0.6, "isotope": "139La", "quadrupole_coupling_size_MHz": 9.84, "highest_NQR_line_MHz": 2.03}, "La2": {"Vzz_1e21_V_per_m2": 0.72, "asymmetry": 0.48, "isotope": "139La", "quadrupole_coupling_size_MHz": 3.61, "highest_NQR_line_MHz": 0.754}, "La3": {"Vzz_1e21_V_per_m2": -0.79, "asymmetry": 0.38, "isotope": "139La", "quadrupole_coupling_size_MHz": 3.92, "highest_NQR_line_MHz": 0.827}, "Au1": {"Vzz_1e21_V_per_m2": -1.52, "asymmetry": 0.25, "Vzz_axis": "along c (towards a neighbouring Au)", "isotope": "197Au", "quadrupole_coupling_size_MHz": 20.2, "highest_NQR_line_MHz": 10.2}, "Au2": {"Vzz_1e21_V_per_m2": 3.12, "asymmetry": 0.89, "Vzz_axis": "at 15° to its shortest bond (to La)", "isotope": "197Au", "quadrupole_coupling_size_MHz": 41.3, "highest_NQR_line_MHz": 23.2}}}, "ground_state": {"method": "r²SCAN", "program": "dft", "energy_above_hull_meV_per_atom": 54, "magnetic_order": "none"}, "notes_on_the_results": {"notes": ["At Au1, a coarser mesh of k-points changes the gradient by 5%.", "At Au2, a coarser mesh of k-points changes the gradient by 10%.", "By Löwdin's projections in the DFT code, Au1's d orbitals hold 9.61 electrons, and dxy + dx²−y² − (dxz + dyz)/2 − dz² is 0.00, with z along the axis of Vzz; Au2's d orbitals hold 9.61 electrons, and dxy + dx²−y² − (dxz + dyz)/2 − dz² is 0.00, with z along the axis of Vzz. These counts move charge from anions to cations, so they compare only between sites with like neighbours, and to about 0.03 electron. A positive imbalance makes Vzz more positive, but uneven p orbitals, which aren't counted, often outweigh it.", "The gradient at Au1 and Au2 is less sure than the known error says. Those of linear gold(I) were 11 to 38% too small, and those of square-planar gold(III) up to 1.9 mm/s off, most of all where the measured one is near zero.", "At Sr, La1, La2 and La3, a coarser mesh of k-points may change the gradient by up to a quarter, or by 0.04 × 10²¹ V/m² where it is small.", "Where the asymmetry is near 1, Vzz's sign and axis say little."]}, "run_times": {"this_property": ["r²SCAN single point with electric field gradients (12 atoms, 576 k-points): 84 s on 4 vCPUs (Intel Xeon).", "r²SCAN single point with electric field gradients on a coarser k-mesh as a check (12 atoms, 270 k-points): 65 s on 4 vCPUs (Intel Xeon).", "r²SCAN single point (12 atoms, 270 k-points): 23 s on 16 vCPUs (Intel Xeon).", "Together these used 16 vCPU-minutes."]}}